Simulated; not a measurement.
{"formula": "Pt3Sn2", "space_group": "Cmcm", "property": "Mössbauer parameters", "of": {"nucleus": "119Sn"}, "method": {"name": "r²SCAN", "program": "dft", "known_error": "In our tests its isomer shifts missed 27 measured ones by 0.12 mm/s on average, and its splittings were typically a quarter off, and too large for tin(II)."}, "notes": ["The parameters are for atoms at rest. Velocities are for the γ ray of 23.87 keV. The splitting has the sign of eQVzz, for the excited level's tabulated quadrupole moment Q of −132 mb (Stone, IAEA, INDC(NDS)-0833, 2021). A site's number counts its element's sites in the structure's order.", "The isomer shift is against CaSnO₃ or SnO₂, from the density at the nucleus by a straight line that is fitted to the measured shifts of 27 sites. How well it ranks similar crystals hasn't been tested.", "Spin–orbit coupling is left out, which can move the gradients at and beside Pt and Sn. In our tests it moved some heavy elements' by next to nothing, and Bi's in Bi₂Se₃ by over half."], "values": {"sites": {"Sn1": {"isomer_shift_mm_per_s": 1.66, "quadrupole_splitting_mm_per_s": 0.68, "Vzz_1e21_V_per_m2": -8.17, "asymmetry": 0.21, "Vzz_axis": "along a"}, "Sn2": {"isomer_shift_mm_per_s": 1.5, "quadrupole_splitting_mm_per_s": 0.95, "Vzz_1e21_V_per_m2": -11.3, "asymmetry": 0.28, "Vzz_axis": "along c"}}, "mean_isomer_shift_mm_per_s": 1.58}, "structure": {"cell": {"a": 3.832, "b": 12.576, "c": 7.839}, "sites": [["Pt", "4c", 0, 0.4699, 0.25], ["Pt", "8f", 0, 0.3429, 0.5592], ["Sn", "4a", 0, 0, 0], ["Sn", "4c", 0, 0.2536, 0.25]], "relaxed_in": "r²SCAN", "starting_structure": "a calculated one from the Alexandria database"}, "ground_state": {"method": "r²SCAN", "program": "dft", "energy_above_hull_meV_per_atom": 24, "magnetic_order": "none"}, "notes_on_the_results": {"notes": ["By Löwdin's projections, Sn1's valence shell holds 1.47 s and 2.58 p electrons, of which the p orbital along the axis of Vzz holds 0.92 electrons, and the two across it 0.83 each on average; Sn2's valence shell holds 1.43 s and 2.70 p electrons, of which the p orbital along the axis of Vzz holds 1.00 electrons, and the two across it 0.85 each on average. These counts move charge from anions to cations, so they compare only between sites with like neighbours, and to about 0.03 electron. In our tests an imbalance of under 0.2 electron followed the gradient poorly. In a few test crystals an s electron was worth about +3.6 mm/s of shift, and a p electron −0.4."]}, "run_times": {"this_property": ["r²SCAN single point with electric field gradients, 2 runs (10 atoms): 17 s (1,120 k-points) and 24 s (2,058 k-points) on 16 vCPUs (AMD EPYC).", "r²SCAN single point (10 atoms, 540 k-points): 50 s on 4 vCPUs (AMD EPYC).", "Together these used 14 vCPU-minutes."]}}